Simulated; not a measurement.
{"formula": "MnWO4", "space_group": "P2/c", "property": "each d shell's own U and V, and the gap and moments with them", "method": {"name": "linear response for U and V, starting from the crystal as relaxed in r²SCAN+U (U = 1.7 eV on Mn and 3 eV on W)", "program": "dft", "settings": {"element": "Mn"}, "run_in": "PBEsol+U+V", "as_run": ["The DFT code calculated U and V by linear response in PBEsol, in the ground state's magnetic order and with no atom moved, and repeated that until they were self-consistent."], "by_quantity": ["band gap, spin moment of Mn: PBEsol with its own U and V"], "in_general": "U, the repulsion within a d shell, and V, that with the ligands' p shells, come from their occupations' response to shifted levels, self-consistently in PBEsol, on the ground state's structure and magnetic order. A U belongs to its functional and orbitals, here the 2+ ions'. Gaps missed measured ones by 0.7 eV on average. A 3d oxide's valence top can be falsely O p, as in LiCoO₂. The DFT code calculates the states, their responses and each U and V. Our own scripts take means, gaps and orbitals' shares from its outputs, and the middle of any V that it gives only as a range.", "caveats": ["U and V are calculated, but the orbitals on which they act were chosen here partly for giving gaps nearer to some measured ones, perhaps including this crystal's."]}, "notes": ["The DFT code calculated U and V by linear response in PBEsol, in the ground state's magnetic order and with no atom moved, and repeated that until they were self-consistent."], "values": {"mean_U_by_linear_response_in_eV": 7.23, "mean_V_to_the_ligands_by_linear_response_in_eV": 1.09, "band_gap_by_PBEsol+U+V_in_eV": 3.4, "largest_moment_of_an_atom_by_PBEsol+U+V_in_μB": 4.21, "d_share_of_the_valence-band_top_by_PBEsol+U+V_in_%": 24}, "structure": {"cell": {"a": 4.824, "b": 5.771, "c": 5, "beta": 91.1}, "sites": [["Mn", "2e", 0, 0.1816, 0.25], ["W", "2f", 0.5, 0.6799, 0.25], ["O", "4g", 0.2483, 0.1263, 0.6048], ["O", "4g", 0.2898, 0.3969, 0.0578]], "relaxed_in": "r²SCAN+U (U = 1.7 eV on Mn and 3 eV on W)", "starting_structure": "a measured one from the Crystallography Open Database"}, "notes_on_the_results": {"notes": ["U: Mn 7.23 and W 3.70 eV. V: Mn–O 1.17 eV at 2.11 Å and 1.01 eV at 2.27 Å, with 1.08 eV at lengths between; W–O 0.97 eV at 1.79 Å and 0.68 eV at 2.14 Å, with 0.88 eV at lengths between.", "Raising the d levels of one Mn atom drives electrons out of its shell at 0.0379 per eV with the potential held, and at 0.0303 once the other electrons have responded. U is roughly the difference of those two rates' reciprocals.", "Occupations of the natural d orbitals, out of 1: Mn, 5.14 electrons, majority 0.99 × 5 and minority 0.06 × 2, 0.02 × 3; W, 3.54 electrons, 0.39 × 2, 0.34 × 2, 0.32 of each spin.", "Band gap: U and V give 3.40 eV, the same U alone gives 3.09 eV, and plain PBEsol gives 1.54 eV.", "Moments within atomic spheres, with U and V, with the same U alone and with neither, in turn: Mn 4.21, 4.23 and 4.00 μB.", "Within 0.3 eV of the k-mesh's band edges, the valence band is 74% O p, 21% Mn d and 3% W d, and the conduction band 71% W d and 21% O p. Here d is counted on the 2+ ions' orbitals. So large a U sinks the filled d levels too far: the top came out mostly O p even in oxides whose real top is a 3d shell's, such as LiCoO₂, so this can't show whether the real top is d or p."]}, "run_times": {"this_calculation": ["PBEsol+U+V self-consistent Hubbard parameters by DFPT with ground states and bands (24 atoms, 8 k-points, 4-point q-mesh, spin-polarised): 4.3 min on 32 vCPUs (AMD EPYC)."]}}